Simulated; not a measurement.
{"formula": "CsScP2Se3S4", "space_group": "C2", "property": "Bader charges", "method": {"name": "r²SCAN+rVV10, with Bader's analysis of the density", "program": "our DFT code", "known_error": "In our tests on over 100 crystals, our DFT code's and VASP's mean charges of an element differed by 0.01 e in the median, and by about 0.3 e at most, in perchlorates, where our DFT code's match a calculation with all the electrons."}, "notes": ["Sites are numbered by element in the order of the structure's list, and are given only where an element's atoms differ by 0.05 e or more.", "A Bader charge is not an oxidation state: in a salt it's usually smaller, and in an alloy it also counts how the atoms share the space.", "Our own script averages the atoms' charges, and gives any maximum of the density on a bond between two like atoms of a non-metal or metalloid to those atoms.", "The remaining notes are on the crystal's structure and ground state.", "The gap in r²SCAN+rVV10 is typically 20 to 30% too narrow, by our tests."], "values": {"mean_charges_e": {"Cs": 0.85, "Sc": 1.84, "P": 1.15, "Se": -0.47, "S": -0.89}, "charges_of_unlike_sites_e": {"Se1": -0.28, "Se2": -0.57}, "mean_basin_volumes_Å3": {"Cs": 38.2, "Sc": 10.5, "P": 12.2, "Se": 33.6, "S": 31.8}}, "structure": {"cell": {"a": 8.936, "b": 10.033, "c": 6.78, "beta": 96.24}, "sites": [["Cs", "2a", 0, 0, 0], ["Sc", "2b", 0, 0.6297, 0.5], ["P", "4c", 0.1977, 0.2693, 0.5907], ["Se", "2b", 0, 0.1268, 0.5], ["Se", "4c", 0.1196, 0.4377, 0.7532], ["S", "4c", 0.1686, 0.6538, 0.2172], ["S", "4c", 0.1953, 0.803, 0.6517]], "relaxed_in": "r²SCAN+rVV10", "starting_structure": "a calculated one from the Open Quantum Materials Database"}, "ground_state": {"method": "r²SCAN+rVV10", "program": "our DFT code", "energy_above_hull_meV_per_atom": 2, "magnetic_order": "none"}, "run_times": {"this_property": ["Our DFT code, r²SCAN+rVV10 single point with Bader charges (11 atoms, 144 k-points): 23 s on 16 vCPUs (Intel Xeon)."]}}